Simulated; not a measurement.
{"formula": "HfZr3Ge2", "space_group": "Fmm2", "property": "optical response and colour of a metal", "method": {"name": "r²SCAN", "program": "dft", "known_error": "In our tests on 21 metals, its reflectance near 633 nm missed the measured one by 4 percentage points in the median, but by 19 to 28 in copper, TiN and AuAl₂, and in an earlier test by 38 in VN."}, "notes": ["The spectrum is that of independent particles, without local fields or spin–orbit coupling. The free electrons' damping isn't calculated, but taken as 0.1 eV. The transitions between bands are smeared by 0.1 eV, and their lifetimes, which would smooth peaks and dips, are left out.", "A reflectance is a flat surface's at normal incidence, and the colour is that of its mirror reflection in daylight. They and ε are means over polarisations. The film is free-standing and has that mean ε, and the sunlight is AM1.5G. The sphere is far smaller than the wavelength, and a value for a range is a mean over photon energy.", "The lowest plasmon is taken as the first energy at which ε₁ rises through zero with an ε₂ under 2, or under 5 if that zero is sharp. The strongest peak of energy loss can lie far higher. Over 8 eV ε₁ often grazes zero, so the plasmon can be many eV wide, and another zero could have counted. Its energy hasn't been tested against measurement."], "structure": {"cell": {"a": 5.379, "b": 9.386, "c": 9.425}, "sites": [["Hf", "4a", 0, 0, 0], ["Zr", "4a", 0, 0, 0.313], ["Zr", "8c", 0, 0.1556, 0.656], ["Ge", "8b", 0.25, 0.25, 0.4064]], "relaxed_in": "r²SCAN", "starting_structure": "a calculated one from the Open Quantum Materials Database"}, "values": {"unscreened_plasma_energy_of_free_electrons_eV": 3.67, "least_unscreened_plasma_energy_over_polarisations_eV": 2.78, "polarisation_of_plasmon_and_onset": "along a", "lowest_plasmon_eV": 17.69, "interband_onset_eV": null, "reflectance_percent": {"450 nm": 46, "550 nm": 48, "633 nm": 49, "650 nm": 49}, "permittivity_at_633_nm": {"ε1": 4.7, "ε2": 17}, "interband_ε2": {"0.5 eV": 35, "0.75 eV": 31, "1 eV": 27, "1.25 eV": 24, "1.5 eV": 21, "2 eV": 17, "3 eV": 16, "5 eV": 10}, "colour_CIELAB": {"L*": 75, "a*": 1, "b*": 1, "C*": 2}, "sunlight_absorbed_by_an_opaque_piece_percent": 46, "daylight_through_a_10_nm_film_percent": 27, "width_of_hyperbolic_range_eV": 0.0, "absorption_of_a_small_sphere_in_water_um2_per_um3": {"400 to 700 nm": 14, "700 to 1350 nm": 5.2}, "mean_interband_ε2_from_800_to_2500_nm": 27}, "ground_state": {"method": "r²SCAN", "program": "dft", "energy_above_hull_meV_per_atom": 2, "magnetic_order": "none"}, "notes_on_the_results": {"notes": ["The free electrons' plasma energy is 3.67 eV (5.0 along a, 2.8 along b and 2.8 along c). The plasmon is given for light polarised along a, where the crystal conducts best. That polarisation's ε₁ first rises through zero at 2.36 eV, but with an ε₂ of 11 that is too damped to count as a plasmon. The lowest zero that is sharp, or has little loss, is the plasmon at 17.69 eV.", "Up to 8 eV, the mean ε₂ of the transitions between bands has a local peak of 13 at 5.9 eV. For light polarised along a, the ε₂ of the transitions between bands is already over 1 at 0.3 eV, the lowest energy that is looked at, so no onset is given. A clear window, in which it stays under 1 just above the plasmon, is looked for only where the plasmon lies under 5 eV.", "At 633 nm, by axis, ε is −1.5 + 15i along a, 6.9 + 19i along b and 8.6 + 18i along c. Depending on the polarisation, it reflects 51% along a, 49% along b and 47% along c, a contrast of 4 points.", "The absorption of a small sphere of it in water has no strong, clear peak between 0.5 and 5 eV, but rises to 40 μm² per μm³ by 5 eV. The sphere's plasmon needs ε₁ near −3.5 and a small ε₂.", "From 0.46 eV to 2.36 eV, ε₁ is negative for one polarisation and positive for another, and that is the widest of several such stretches. But to count as hyperbolic it has to be larger in size than ε₂ in both, and no such range is 0.05 eV wide. Within that stretch it comes nearest at 1.32 eV, where ε is −16 + 26i along a, 13 + 23i along b and 9.2 + 23i along c."]}, "run_times": {"this_property": ["r²SCAN single point with independent-particle optics (6 atoms, 8×8×8 k-mesh, 101 bands, k·p interpolation between the k-points): 91 s on 4 vCPUs (AMD EPYC)."]}}